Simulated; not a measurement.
{"formula": "NdCr4Al8", "space_group": "I4/mmm", "property": "surface energy and work function", "of": {"face": "(1 0 0)", "terminations": ["Al, with Al at 0.71 Å and 4 Cr at 0.91 Å beneath it as cut", "NdAl4, with Al at 1.36 Å beneath it as cut"]}, "method": {"name": "r²SCAN on a slab", "program": "our DFT code", "known_error": "In our r²SCAN tests on four faces of Fe and Ni, work functions were 0.25 to 1.0 eV too low, and Fe's mean surface energy matched measurement; other magnets' are untested."}, "notes": ["The slab was started in the crystal's magnetic order, and no other was tried at the face.", "The surface stress is rough: in our test on one face of a metal, it went from 0.8 to 1.9 N/m with the mesh and the thickness.", "The moments are sizes, for each element's outermost atoms, however deep those lie. Each is within a sphere whose radius is about 0.4 of its atom's shortest bond, so a change in that bond at the face changes the value by that alone.", "The cut breaks 23.2 Al–Al (2.72 to 3.24 Å), 16.9 Cr–Al (2.63 to 2.77 Å), 8.4 Nd–Cr (3.47 Å) and 6.3 Nd–Al (3.19 to 3.33 Å) bonds per nm², for the two new faces together.", "The slab's two sides differ, so its energy and stress are their means, and any pair of numbers is in the order of the terminations.", "The slab is bare and stoichiometric. A learned potential (PET-OMat) chose its cut and starting positions, from which r²SCAN relaxed it, with its middle held. A reconstruction may have been missed, and no other thickness was tried.", "The remaining notes are on the crystal's structure and ground state.", "Nd is calculated as trivalent, with its 4f electrons held in the core, so their moment and levels are left out. Its PAW file is pslibrary's, regenerated with an added f projector that was set by agreement with VASP.", "r²SCAN puts the magnetic metals Cr, Fe and Co too low in energy beside many of their compounds, so one that has been made can seem unstable, most of all where that element is among its competing phases.", "r²SCAN can give a metal moments that are too large, or that the real one lacks, and can choose the wrong order."], "structure": {"cell": {"a": 9.092, "c": 5.212}, "sites": [["Nd", "2a", 0, 0, 0], ["Cr", "8f", 0.25, 0.25, 0.25], ["Al", "8i", 0.3505, 0, 0], ["Al", "8j", 0.2724, 0.5, 0]], "relaxed_in": "r²SCAN", "starting_structure": "a calculated one from the Materials Project", "slab": {"atoms": 52, "thickness_A": 18.2, "surface_cell": {"a": 5.21, "b": 9.09, "gamma": 90.0}}}, "values": {"mean_surface_energy_J_per_m2": 1.46, "work_function_eV": [4.56, 4.13], "mean_tensile_surface_stress_averaged_over_directions_N_per_m": 0.9, "outer_atoms_move_out_from_slab_middle_A": [{"Al": -0.1}, {"Nd": 0.02, "Al": {"least": -0.04, "greatest": 0.07}}], "moment_within_spheres_of_topmost_atoms_μB": [{"Cr": 3.23}, {"Cr": 2.97}], "their_moment_within_spheres_in_the_crystal_μB": [{"Cr": 2.97}, {"Cr": 2.97}]}, "ground_state": {"method": "r²SCAN", "program": "our DFT code", "energy_above_hull_meV_per_atom": 4, "magnetic_order_without_4f_moments": "antiferromagnetic"}, "run_times": {"this_property": ["The learned potential PET-OMat, first guess at the structure, which DFT may not use (26 atoms): 8 s on 4 vCPUs (AMD EPYC).", "The learned potential PET-OMat, screening and relaxations of candidate slabs, 4 runs: from 46 s (at most 96 atoms, 1 face) to 3.5 min (at most 200 atoms, 6 faces) on 16 vCPUs (AMD EPYC), summing to 7.9 min.", "Our DFT code, r²SCAN relaxation in a fixed cell, 6 runs (spin-polarised, cell with vacuum): from 53 s (52 atoms, 21 k-points, 4 steps) to 4.7 min (78 atoms, 16 k-points, 6 steps) on 16 vCPUs (AMD EPYC), summing to 15 min.", "Our DFT code, r²SCAN single point, 9 runs (spin-polarised): from 68 s (26 atoms, 528 k-points) to 7.3 min (78 atoms, 36 k-points, cell with vacuum) on 16 vCPUs, summing to 25 min.", "Together these used 13 vCPU-hours.", "These runs were for 6 cuts of its faces together."]}}